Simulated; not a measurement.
{"formula": "NaPtAlO4", "space_group": "Imma", "property": "band gap under pressure", "method": {"name": "r²SCAN, from cells of slightly less and more volume with the shape and atoms relaxed, at 0 K", "program": "dft", "known_error": "In our tests of r²SCAN on nine mostly stiff crystals without moments, the gap's dE/d ln V was on average 1.0 eV from the measured one and its dE/dP 7 meV per GPa, though a soft crystal's error per GPa can be many times that."}, "notes": ["The slopes leave out spin–orbit coupling, which can change them.", "The remaining notes are on the crystal's structure and ground state.", "In our tests on compounds of Rh, Ir, Pd, Pt or Au with oxygen or a halogen, the gap in r²SCAN was typically 30 to 50% narrower than HSE06's, which may itself be too wide."], "structure": {"cell": {"a": 5.771, "b": 6.319, "c": 8.535}, "sites": [["Na", "4e", 0, 0.25, 0.6465], ["Pt", "4a", 0, 0, 0], ["Al", "4c", 0.25, 0.25, 0.25], ["O", "8h", 0, 0.0512, 0.2369], ["O", "8i", 0.2206, 0.25, 0.0238]], "relaxed_in": "r²SCAN", "starting_structure": "a calculated one from the Alexandria database"}, "values": {"gap_slope_with_pressure_meV_per_GPa": 25.2, "gap_slope_with_log_volume_eV": -3.75, "least_direct_gap_slope_with_log_volume_eV": -3.59, "hydrostatic_bulk_modulus_GPa": 149}, "ground_state": {"method": "r²SCAN", "program": "dft", "energy_above_hull_meV_per_atom": 0, "band_gap_eV": 2.34, "band_gap_with_spin_orbit_eV": 2.29, "magnetic_order": "none"}, "notes_on_the_results": {"notes": ["With 2% less and more volume (steps of 0.02 in ln V), and the shape and atoms relaxed, the pressure changes by +3.08 and −2.86 GPa, which is a bulk modulus of 149 GPa. Each 1% of volume changes a by 0.42%, b by 0.18% and c by 0.39%.", "The r²SCAN gap changes by +75 meV when squeezed and by −75 meV when stretched, so dE/d ln V is −3.75 eV and dE/dP is 25.2 meV per GPa.", "The least direct gap changes by +72 meV when squeezed and by −72 meV when stretched, so its dE/d ln V is −3.59 eV and its dE/dP is 24.2 meV per GPa."]}, "run_times": {"this_property": ["r²SCAN relaxation in a fixed cell, 6 runs (14 atoms, 288 k-points): from 10 s (1 step) to 22 s (5 steps) on 16 vCPUs (Intel Xeon), summing to 92 s.", "r²SCAN single point with band energies, 3 runs (14 atoms, 4×4×4 k-mesh): from 16 s to 18 s (both of those: bands at 56 k-points) on 4 vCPUs (Intel Xeon), summing to 50 s.", "Together these used 28 vCPU-minutes."]}}